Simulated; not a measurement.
{"formula": "Ag2ZrBr6", "space_group": "R-3", "property": "refractive index and optical absorption", "method": {"name": "r²SCAN+rVV10 by independent particles, moved to HSE06's gap, without excitons, local fields, phonons or spin–orbit coupling", "program": "dft", "known_error": "In our tests on 54 crystals with direct gaps over 1.2 eV, it missed the refractive index measured below the gap by 3% on average, while Abbe numbers were about a quarter too high, and absorption near the edge was often only half the measured."}, "notes": ["Local fields would lower the index and the absorption most for light polarised perpendicular to its layers. In our tests on four layered semiconductors, that index less the one within the layers was 0.2 to 0.6 too high, so a large birefringence may be half the real one, and a small one many times too small or of the wrong sign.", "The onsets share the error of HSE06's gap. In our tests on nine compounds of Cu with an early transition metal, HSE06 was usually too wide, by 0.3 eV on average, and in two such oxides of Ag it was within 0.25.", "Coordinates of k are in the reciprocal axes of the conventional cell.", "The remaining notes are on the crystal's structure and ground state.", "r²SCAN+rVV10 puts Cu's and Ag's filled d levels too high, so such a compound's gap is typically 1 to 2 eV too narrow, and can close."], "structure": {"cell": {"a": 6.901, "c": 18.533}, "sites": [["Ag", "6c", 0, 0, 0.3193], ["Zr", "3a", 0, 0, 0], ["Br", "18f", 0.0181, 0.3177, 0.0845]], "relaxed_in": "r²SCAN+rVV10", "starting_structure": "a calculated one, made by putting other elements into a structure from the Materials Project or the Crystallography Open Database and relaxing it with the learned potential PET-OMat"}, "values": {"refractive_index_at_long_wavelengths": 2.13, "electronic_permittivity": 4.53, "refractive_index_at_589_nm": 2.25, "refractive_index_at_589_nm_by_polarisation": {"across c": 2.28, "along c": 2.18}, "birefringence_at_long_wavelengths": 0.068, "birefringence_at_589_nm": 0.096, "abbe_number": 9.9, "onset_of_direct_absorption_at_1_per_μm_eV": 3.03, "onset_above_band_gap_eV": 0.09, "onset_of_direct_absorption_at_10_per_μm_eV": 3.09, "direct_absorption_at_589_nm_per_μm": 0, "efficiency_of_an_ideal_solar_cell_0.5_μm_thick_by_direct_absorption_percent": 4.1}, "ground_state": {"method": "r²SCAN+rVV10", "program": "dft", "energy_above_hull_meV_per_atom": 6, "magnetic_order": "none"}, "notes_on_the_results": {"notes": ["Every transition is moved up by 0.88 eV, which makes the least direct gap 3.03 eV, as in HSE06. The band gap in HSE06 is 2.94 eV, and without phonons nothing is absorbed between the two.", "The transition across r²SCAN+rVV10's least direct gap, at a point near k = (0.06, 0, 0.67), is weak: its Kane energy 2|p|²/m is 0.10 eV, as a mean over polarisations (0.15 across c and 0.00 along c). The first transition at that point whose mean Kane energy is 1 eV or more lies 1.04 eV higher. But absorption is strong just above that gap, so the transition across the least direct gap doesn't describe the edge.", "The polarisations' onsets lie close together: their spread, from where one reaches 1 per μm to where all do, is 0.03 eV.", "Up to 10 eV, the mean ε₂, smoothed by 0.1 eV, has peaks of 3.1 at 3.4 eV, 3.2 at 4.4 eV, 4.6 at 6.6 eV and 5.7 at 7.9 eV.", "Sunlight (AM1.5G) offers 2.2 mA/cm² above the band gap of 2.94 eV, of which a film 500 nm thick on a mirror, with no reflection at its front, absorbs 1.7 by direct transitions. With only the radiative loss of a perfect absorber with that gap, a film's efficiency would be 4.1%."]}, "run_times": {"this_property": ["HSE06 single point with band energies (9 atoms, 50 k-points, bands at 5 k-points): 11 s on 16 vCPUs (AMD EPYC).", "r²SCAN+rVV10 single point with independent-particle optics (9 atoms, 4×4×4 k-mesh, 97 bands, k·p interpolation between the k-points): 30 s on 4 vCPUs (AMD EPYC).", "r²SCAN+rVV10 single point with independent-particle optics (9 atoms, 4×4×4 k-mesh, 1 k-point for the optics, 23 empty bands): 14 s on 4 vCPUs (AMD EPYC).", "Together these used 5.9 vCPU-minutes."]}}